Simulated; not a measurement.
{"formula": "Sr3CaMn2O5S2", "space_group": "I-4m2", "property": "band gap", "method": {"name": "HSE06, without phonons or spin–orbit coupling", "program": "dft", "known_error": "In our tests on 44 magnetic insulators of 3d metals, HSE06 missed the measured gap, mostly an edge of absorption, by 0.7 eV on average, and was usually too wide."}, "notes": ["Whether the gap is direct is judged in the zone of the magnetic cell, which is twice as large as the crystal's primitive cell and folds its bands.", "Excitations within a partly filled d shell can absorb light far below this gap.", "The remaining notes are on the crystal's structure and ground state.", "r²SCAN can choose the wrong magnetic order, or give one to a crystal that really has none."], "caution": "The crystal's structure or ground state is in some doubt; see the notes after the results.", "values": {"band_gap_eV": 2.87, "gap_type": "indirect", "least_direct_gap_eV": 2.9}, "structure": {"cell": {"a": 3.836, "c": 29.245}, "sites": [["Sr", "2a", 0, 0, 0], ["Sr", "4e", 0, 0, 0.1315], ["Ca", "2c", 0, 0.5, 0.25], ["Mn", "4e", 0, 0, 0.4326], ["O", "2b", 0, 0, 0.5], ["O", "4f", 0, 0.5, 0.0751], ["O", "4f", 0, 0.5, 0.575], ["S", "4e", 0, 0, 0.3148]], "relaxed_in": "r²SCAN", "starting_structure": "a calculated one from the Alexandria database"}, "ground_state": {"method": "r²SCAN", "program": "dft", "energy_above_hull_meV_per_atom": 92, "band_gap_eV": 1.05, "magnetic_order": "antiferromagnetic"}, "notes_on_the_results": {"notes": ["The remaining notes are on the crystal's structure and ground state.", "Against the structure on which the magnetic orders were first compared, the lowest one's relaxation strains the crystal by up to 2.5%."]}, "run_times": {"this_property": ["HSE06 single point with band energies (26 atoms, 20 k-points, bands at 6 k-points, spin-polarised): 87 s on 16 vCPUs (AMD EPYC)."]}}